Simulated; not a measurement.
{"formula": "Ba2TaMoN5", "space_group": "Cmc2_1", "property": "relaxed structure and formation energy", "method": {"name": "r²SCAN", "program": "dft", "known_error": "On compounds other than oxides and halides in our tests, it missed measured formation enthalpies by 0.06 eV per atom and volumes by 1.6% on average. Its competing phases and elements may have used any of our builds. Put on one zero, their energies agreed within 0.13 meV per atom in nine of ten, but about one magnetic run in fifty ended in another state."}, "notes": ["A learned potential took the relaxation's first steps, and DFT finished it. No distortion of lower symmetry was looked for, except any that an order of spins or orbitals brings, so the crystal may be unstable against one.", "The values with spin–orbit coupling rest on a further run, with no atom moved. All the others leave it out.", "The hull is built from a list of measured and predicted phases of these elements, in the same method. Most of those were relaxed by a learned potential and then loosely by DFT, which in a few left the potential's cell as it was.", "In our tests the cohesive energies of 22 transition metals missed by 0.4 eV per atom on average, and a compound carries its elements' errors in proportion.", "A label such as Ba1 counts that element's sites, in the structure's order.", "The formation energy is relative to bcc Ba, bcc Ta, bcc Mo and N₂ molecules.", "Our list of phases has no other structure of this formula, so none was compared.", "The gap in r²SCAN is typically 20 to 30% too narrow, by our tests."], "values": {"formation_energy_eV_per_atom": -1.015, "energy_above_hull_meV_per_atom": 60, "cohesive_energy_eV_per_atom": 5.64, "band_gap_eV": 1.74, "gap_is_direct": false, "least_direct_gap_eV": 2.0, "density_g_per_cm3": 6.86, "volume_Å3_per_atom": 16.72, "magnetic_order": "none", "formation_energy_with_spin_orbit_eV_per_atom": -1.012, "band_gap_with_spin_orbit_eV": 1.71, "least_direct_gap_with_spin_orbit_eV": 1.96, "dimensions_of_bonding": 3, "is_polar": true, "nearest_neighbours_Å": {"Mo–N": 1.76, "Ta–N": 1.83, "Ba–N": 2.72}, "neighbours": {"Ba1": "8 N at 2.72 to 3.18 Å", "Ba2": "7 N at 2.74 to 3.15 Å [1 more N at 3.59 Å]", "Ta": "6 N (3 at 1.83 to 2.05, 2 at 2.36 and 1 at 2.77 Å), 2 Mo at 3.13 Å and 2 Ta at 3.35 Å [TaN₆ octahedron, uneven bonds, angles 73 to 110°]", "Mo": "4 N (1 at 1.76, 1 at 1.87 and 2 at 1.93 Å), 2 Ta at 3.13 Å and 2 Mo at 3.35 Å [MoN₄ tetrahedron, uneven bonds, angles 104 to 120°]", "N1": "2 Mo at 1.93 Å (120° apart), 1 Ta at 2.77 Å and 1 Ba at 2.99 Å", "N2": "2 Ta at 2.05 Å (110° apart) and 3 Ba (1 at 2.82 and 2 at 2.91 Å)", "N3": "1 Mo at 1.87 Å, 2 Ta at 2.36 Å and 3 Ba (1 at 3.15 and 2 at 3.18 Å)", "N4": "1 Ta at 1.83 Å and 4 Ba (2 at 2.72 and 2 at 2.74 Å)", "N5": "1 Mo at 1.76 Å and 4 Ba (2 at 2.76 and 2 at 2.90 Å)"}, "shortest_distances_of_other_pairs_Å": {"Ba–Ba": 3.35, "Ba–Ta": 3.5, "Ba–Mo": 3.61}, "lowest_mixture_of_other_formulas": [{"formula": "Ba3MoN4", "space_group": "Pbca", "share_of_atoms": 0.444, "formation_energy_eV_per_atom": -1.083, "structure_is_from": "the Materials Project"}, {"formula": "Ta3N5", "space_group": "Cmcm", "share_of_atoms": 0.296, "formation_energy_eV_per_atom": -1.274, "structure_is_from": "the Materials Project"}, {"formula": "Ba2Mo2N5", "space_group": "C2/m", "share_of_atoms": 0.25, "formation_energy_eV_per_atom": -0.863, "structure_is_by_analogy": true}, {"formula": "N2", "space_group": "Pa-3", "share_of_atoms": 0.009, "formation_energy_eV_per_atom": -0.016, "structure_is_from": "the Materials Project"}], "energy_above_that_mixture_meV_per_atom": 60}, "structure": {"cell": {"a": 3.35, "b": 15.751, "c": 11.41}, "sites": [["Ba", "4a", 0, 0.1168, 0], ["Ba", "4a", 0, 0.1358, 0.3551], ["Ta", "4a", 0, 0.2138, 0.6427], ["Mo", "4a", 0, 0.4417, 0.2312], ["N", "4a", 0, 0.0382, 0.6513], ["N", "4a", 0, 0.2932, 0.0395], ["N", "4a", 0, 0.3274, 0.2765], ["N", "4a", 0, 0.3282, 0.6722], ["N", "4a", 0, 0.4968, 0.3649]], "relaxed_in": "r²SCAN", "before_relaxation": {"source": "a calculated one from the Alexandria database", "space_group": "Cmc2_1", "cell": {"a": 3.391, "b": 15.846, "c": 11.514}, "sites": [["Ba", "4a", 0, 0.1173, 0], ["Ba", "4a", 0, 0.1359, 0.3536], ["Ta", "4a", 0, 0.2129, 0.642], ["Mo", "4a", 0, 0.441, 0.2318], ["N", "4a", 0, 0.0386, 0.6526], ["N", "4a", 0, 0.294, 0.0399], ["N", "4a", 0, 0.3263, 0.2774], ["N", "4a", 0, 0.3281, 0.6716], ["N", "4a", 0, 0.4968, 0.3661]]}}, "notes_on_the_results": {"notes": ["Through its 8 N, Ba1 shares faces with 2 Ba, edges with 4 Ba, 3 Ta and 2 Mo, and corners with 4 Ba, 3 Ta and 2 Mo. Through its 7 N, Ba2 shares faces with 2 Ba, edges with 4 Ba and 3 Ta, and corners with 4 Ba, 2 Ta and 3 Mo. Through its 6 N, Ta shares edges with 6 Ba, 2 Ta and 2 Mo, and corners with 5 Ba. Through its 4 N, Mo shares edges with 2 Ba and 2 Ta, and corners with 5 Ba and 2 Mo (Mo–N–Mo 120°).", "No moments survive from a start with parallel spins.", "The band gap is indirect, from a point near k = (0.3, 1, 0) to the zone-boundary point k = (0.5, 0.5, 0). The least direct gap lies at a point near k = (0.48, 0.61, 0). Here k is in the reciprocal axes of the conventional cell."]}, "run_times": {"relaxation_and_ground_state": ["The learned potential PET-MAD, first guess at the structure, which DFT may not use (18 atoms): 14 s on 4 vCPUs (Intel Xeon).", "r²SCAN single point, 3 runs (18 atoms): from 8 s (20 k-points) to 29 s (40 k-points, spin-polarised) on 4 vCPUs (AMD EPYC), summing to 64 s.", "r²SCAN relaxation (18 atoms, 40 k-points, 10 steps): 17 s on 16 vCPUs (AMD EPYC).", "r²SCAN single point with band energies, 2 runs (18 atoms, 40 k-points): 12 s (bands at 41 k-points) and 18 s (bands at 67 k-points) on 16 vCPUs (AMD EPYC).", "r²SCAN single point with band energies (18 atoms, 40 k-points, bands at 11 k-points): 16 s on 4 vCPUs (AMD EPYC).", "r²SCAN+SOC single point with band energies (18 atoms, 20 k-points, bands at 13 k-points): 15 s on 16 vCPUs (AMD EPYC).", "Together these used 23 vCPU-minutes."]}}